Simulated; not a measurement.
{"title": "Ligand swap with a co-reactant, on α-cristobalite SiO₂(101) with 4.9 single silanols per nm²: first Ge(OMe)₄ binds at O–H and loses OMe as MeOH; and in this step Te(SiMe₃)₂ binds to the grafted group, whose OMe leaves with one SiMe₃", "sort": "ligand swap with a co-reactant", "process": "Steps of this sort occur in a co-reactant's half-cycle of atomic layer deposition. These molecules and this surface are one of many combinations that were calculated for comparison, and need not be a working process.", "equation": "O–Ge(OMe)₃* + Te(SiMe₃)₂ → O–Ge(OMe)₂(Te(SiMe₃))* + SiMe₃(OMe)", "notation": "A star marks what is bound to the surface. The atoms before a grafted atom count the surface's hydrogens that its ligands have taken, and it may be bonded to more. OMe is methoxo and SiMe₃ is trimethylsilyl.", "surface": "α-cristobalite SiO₂(101) with 4.9 single silanols per nm², carrying the product of O–H* + Ge(OMe)₄ → O–Ge(OMe)₃* + MeOH. Its Ge atom is bonded to one O of the face's own", "molecules": ["Ge(OMe)₄, tetramethoxygermane", "Te(SiMe₃)₂, bis(trimethylsilyl)tellurium"], "series": [{"series": "on α-cristobalite SiO₂(101) with 4.9 single silanols per nm²: first GeL₄ binds at O–H and loses L as HL; and in this step Te(SiMe₃)₂ binds to the grafted group, whose L leaves with one SiMe₃", "what_changes": "the ligand L", "here": "OMe"}, {"series": "on α-cristobalite SiO₂(101) with 4.9 single silanols per nm²: first Ge(OMe)₄ binds at O–H and loses OMe as MeOH; and in this step a molecule binds to the grafted group, whose OMe leaves with one SiMe₃", "what_changes": "the molecule", "here": "Te(SiMe₃)₂"}], "method": {"slab": "The slab was cut from the bulk crystal, with two sheets of tetrahedra. Its lowest layers are held at the bulk's places, and their cut bonds are capped with H. Its top was annealed with the learned potential PET-MAD-S 1.6, and r²SCAN+rVV10 then chose among several forms. The cell has r²SCAN+rVV10's own lattice constants. For this record DFT relaxed all but the 40 held atoms of the slab's 127 (GeSi₃₂C₃H₂₄O₆₇), in a periodic cell of 12.86 by 12.86 Å at 99° (1.63 nm²) that is 30 Å high. Any DFT that went into making the slab beforehand, as for its lattice constants, was done in our DFT code, another plane-wave PAW code.", "dft": "Plane-wave PAW DFT in VASP 6.6.1, with a cutoff of 500 eV, the Γ point alone, Gaussian smearing of 0.01 eV and a dipole correction. Each gas is one molecule in a box, at the same cutoff. The PAW datasets are VASP's C_GW_new, Ge_d, H_GW, O_GW_new, Si and Te, whose projectors are applied in real space on slabs. Structures were converged on r²SCAN+rVV10's own forces, to 0.03 eV/Å unless a doubt says otherwise, by our optimiser, in which a learned potential only chooses the next point. Each energy is then a single point from a fresh start, with its total moment held at a whole number. Where a closed shell on a slab had orbitals that polarise easily, or a narrow gap, a start with opposed moments was tried too, and a triplet if that won, if the gap was narrow or, in r²SCAN+rVV10, if one atom had filled and empty levels close together. A molecule with a small gap was tried at other total moments. Other methods began from r²SCAN+rVV10's moments, and on a slab kept an open shell's total. The lowest state is given, and that search can miss a lower one. The values in HSE06-D3(BJ), rev-vdW-DF2 and RPBE are such single points on r²SCAN+rVV10's structures, and not those methods' own minima or saddles. RPBE has no dispersion term, so can put a state that dispersion binds, as it does a large adsorbed molecule, far too high. Short launches in RPBE start each run, seed its spins, and print the charges of r²SCAN+rVV10's orbitals, which they then hold still. Their energies and forces, of which VASP can warn, aren't used.", "search": "Paths were searched with the potential PET-MAD (PET-MAD-S 1.6, learned from r²SCAN without spin), with D3(BJ) added. From 3 choices of reacting atoms it relaxed 224 poses with the bonds half made, tried to climb from 33 of them to saddles, and drove the bonds from 20 other starts, and found 25 paths, repeats included. A second learned potential made 176 further searches for saddles and relaxed 200 poses of the adsorbed gas. 4 of the lowest paths were then tried in DFT. The record gives one that runs downhill from the gas if there is one, and otherwise the lowest, preferring those without side reactions. Each saddle has a negative curvature in DFT, and was followed down on both sides. A lower path, or another reaction altogether, may exist. Any barrier between the gas and the path's start wasn't searched for in DFT.", "clusters": "A value “on a cluster” is the slab's in HSE06-D3(BJ), plus the named method's less HSE06-D3(BJ)'s on C7H24GeO4Si2Te, which is cut from each structure around the reacting atoms, with H on its 3 cut bonds. A gas is its own cluster. Those runs are PySCF's, all-electron and scalar-relativistic (X2C), with density fitting and no counterpoise correction. The functionals are in x2c-TZVPPall with added diffuse functions, and the VV10 and rVV10 terms are evaluated on densities that were converged without them. Whatever the cluster leaves out, such as most of a molecule's binding by dispersion, stays the hybrid's. As a test of the cut, the change from r²SCAN+rVV10 to HSE06-D3(BJ) in the barrier differs by 0.12 eV between cluster and slab, or 15% of that value. In six other cases, ωB97M-V's values on a cluster lay a mean 0.07 eV (6%) from its values on the whole slab in our DFT code, mostly binding more, and 0.19 eV (25%) for one adsorption.", "zero_point_terms": "They are harmonic, from the vibrations of 12 atoms at and around the reacting bonds, with all the others held. Each is for r²SCAN+rVV10's own states, and needn't suit a method whose value is between others. None is given for a value whose free molecule isn't wholly among those atoms. DFT's are from central differences of 0.03 Å, which soften the turning of an X–H, so that a free H₂'s or HF's reads up to about 200i cm⁻¹. "}, "known_errors": ["This sort of step hasn't been checked against measurements. Where 17 of our saddles' energies from the gas were set against experiments, mostly for small molecules on silicon and metals, r²SCAN+rVV10 was off by 0.38 eV on average (70% of their mean size), and too low in 16. On the same structures the error was 0.30 eV (55%) in rev-vdW-DF2, 0.28 eV (51%) in RPBE. These checks, and any counts of repeated searches, are from calculations in our DFT code, another code. On our DFT code's structures for 81 cases, VASP's barriers and energies differed from that code's by a mean 0.016 eV in r²SCAN+rVV10 (1.4% of their mean size), by 0.009 eV or less in HSE06-D3(BJ) and RPBE (under 1%), and by 0.031 eV in rev-vdW-DF2 (3%). In the 38 quickest of 64 cases that were repeated whole, r²SCAN+rVV10's values differed by a median 0.013 eV (1%). But three of those searches ended with another path or site, and had values up to fourfold, or 1.5 eV, apart.", "In 97 random steps of this kind, searched with one potential, a second search with twice the tries found a path more than 0.1 eV lower, or one with no barrier, in 16, where barriers averaged 0.9 eV. Three slower ones hadn't ended, and neither search can find a mechanism that wasn't among its routes.", "In our DFT code, a finer k-mesh moved barriers and reaction energies by under 0.01 eV on average (under 1%), and by 0.17 eV at most.", "Energies are electronic ones, extrapolated to no smearing, with no zero-point, thermal or entropy terms and no spin–orbit coupling. They hold for this slab and coverage, and the slab's size wasn't varied for this case."], "doubts": ["Some of these results are doubtful; see the notes after them."], "reacting_bonds": {"site_and_mechanism": "through a ring of four atoms", "bonds_to_form": ["Ge112–Te128", "Si130–O119"], "bonds_to_break": ["Te128–Si130"], "bonds_free_to_break_or_stay": ["Ge112–O119"]}, "outcome": "One saddle was found on the path.", "values": [{"quantity": "barrier", "definition": "The energy of the saddle less that of the adsorbed complex. The path itself starts 0.42 eV above the latter, and no barrier between those two was calculated.", "eV": {"r²SCAN+rVV10": 0.83, "HSE06-D3(BJ)": 1.11, "rev-vdW-DF2": 0.78, "RPBE": 1.44, "ωB97M-V on a cluster": 1.11}, "agreement": "The slab's 3 methods with dispersion span 0.33 eV, or 40% of r²SCAN+rVV10's value.", "zero_point_term_to_add_eV": {"r²SCAN+rVV10": -0.01}}, {"quantity": "saddle's energy from the gas", "definition": "The energy of the saddle less that of the reactants apart. It's negative where the saddle lies below the gas's level.", "eV": {"r²SCAN+rVV10": 0.01, "HSE06-D3(BJ)": 0.12, "rev-vdW-DF2": 0.02, "RPBE": 1.95, "ωB97M-V on a cluster": 0.14}, "agreement": "The slab's 3 methods with dispersion agree on the sign, and span 0.11 eV."}, {"quantity": "reverse barrier", "definition": "The energy of the saddle less that of the path's end.", "eV": {"r²SCAN+rVV10": 1.69, "HSE06-D3(BJ)": 1.82, "rev-vdW-DF2": 1.63, "RPBE": 2.21, "ωB97M-V on a cluster": 1.86}, "agreement": "The slab's 3 methods with dispersion span 0.19 eV, or 11% of r²SCAN+rVV10's value.", "zero_point_term_to_add_eV": {"r²SCAN+rVV10": -0.02}}, {"quantity": "largest rise", "definition": "Each method's own largest rise from one state to a later one, between the reactants and the products, among the states that it calculated. In r²SCAN+rVV10 it's from the adsorbed complex to the saddle.", "eV": {"r²SCAN+rVV10": 0.83, "HSE06-D3(BJ)": 1.11, "rev-vdW-DF2": 0.78, "RPBE": 1.95, "ωB97M-V on a cluster": 1.11}, "agreement": "The slab's 3 methods with dispersion span 0.33 eV, or 40% of r²SCAN+rVV10's value.", "zero_point_term_to_add_eV": {"r²SCAN+rVV10": -0.01}}, {"quantity": "adsorption energy", "definition": "The energy of the adsorbed complex less that of the reactants apart. It's negative where the gas binds, before it reacts. Only places near the reacting sites were searched.", "eV": {"r²SCAN+rVV10": -0.82, "HSE06-D3(BJ)": -0.99, "rev-vdW-DF2": -0.76, "RPBE": 0.52, "ωB97M-V on a cluster": -0.97}, "agreement": "The slab's 3 methods with dispersion agree on the sign, and span 0.23 eV, or 28% of r²SCAN+rVV10's value. RPBE, without dispersion, has the opposite sign to r²SCAN+rVV10."}, {"quantity": "reaction energy", "definition": "The energy of the products apart less that of the reactants apart. It's negative where the step releases energy. The surface after was relaxed from this path's end, and may not be in its lowest form.", "eV": {"r²SCAN+rVV10": -1.15, "HSE06-D3(BJ)": -1.13, "rev-vdW-DF2": -1.12, "RPBE": -0.58, "ωB97M-V on a cluster": -1.17}, "agreement": "The slab's 3 methods with dispersion agree on the sign, and span 0.03 eV, or 3% of r²SCAN+rVV10's value. RPBE, without dispersion, has the same sign as r²SCAN+rVV10."}, {"quantity": "reaction energy to the lowest product found", "definition": "The same equation's energy, to the lowest product of a separate search over sites and conformers, which a learned potential proposed and DFT relaxed. No path to that product was calculated. This case's series take this value. Its route or site, before it relaxed: through a ring of four atoms. In it Ge112 is bonded to O105, O114, O124 and Te128; Te128 is bonded to Ge112 and Si143.", "eV": {"r²SCAN+rVV10": -1.23, "HSE06-D3(BJ)": -1.23, "rev-vdW-DF2": -1.2, "RPBE": -0.6}, "agreement": "The slab's 3 methods with dispersion agree on the sign, and span 0.03 eV, or 2% of r²SCAN+rVV10's value. RPBE, without dispersion, has the same sign as r²SCAN+rVV10."}, {"quantity": "reaction energy before anything leaves", "definition": "The energy of the path's end less that of the reactants apart.", "eV": {"r²SCAN+rVV10": -1.67, "HSE06-D3(BJ)": -1.7, "rev-vdW-DF2": -1.6, "RPBE": -0.26, "ωB97M-V on a cluster": -1.73}, "agreement": "The slab's 3 methods with dispersion agree on the sign, and span 0.10 eV, or 6% of r²SCAN+rVV10's value. RPBE, without dispersion, has the same sign as r²SCAN+rVV10."}, {"quantity": "desorption energy of what leaves", "definition": "The energy of the products apart less that of the path's end. It includes the surface's relaxation afterwards, and no barrier to it was searched for.", "eV": {"r²SCAN+rVV10": 0.52, "HSE06-D3(BJ)": 0.57, "rev-vdW-DF2": 0.49, "RPBE": -0.32, "ωB97M-V on a cluster": 0.55}, "agreement": "The slab's 3 methods with dispersion agree on the sign, and span 0.08 eV, or 15% of r²SCAN+rVV10's value. RPBE, without dispersion, has the opposite sign to r²SCAN+rVV10."}], "notes": ["Where two minima follow each other on the path, the saddle between them wasn't located. They can differ in conformation or in bonding.", "No rate is given, since the barrier or the vibrations that were calculated don't support one.", "HSE06-D3(BJ)'s exact exchange is on VASP's coarser grid (PRECFOCK = Fast). "], "states": {"about": "All of these are r²SCAN+rVV10's, unless a key names another method. An atom's number is its place in the cell, and a bonded neighbour is any atom within about 1.3 times the sum of the covalent radii, which at a saddle can be a mere contact. Energies count from the surface before the step, with any arriving gas far away. An imaginary wavenumber is from DFT's curvature along a direction that the optimiser's model gave, so its size is roughly a lower limit. A slab's gap and edges are those of the whole thin slab at its k-points, surface states and underside included, so they aren't the material's own. Where a molecule has no bound empty level, its LUMO is a state of its box. The dipole is the whole cell's, and is positive where its positive end is on top. Bader's charges are from VASP's smooth valence density, in basins that critic2 found, and in tests lay up to 0.23 e from those of our DFT code (about 6% of Si's, and 10% of H's). ", "in_order": [{"state": "the surface before the step", "is": "a minimum", "lengths_Å": {"Ge112–O119": 1.75}, "bonded_neighbours_Å": {"Ge112": "O119 1.75, O105 1.75, O114 1.76, O124 1.76", "O119": "C118 1.44, Ge112 1.75"}, "bader_charges_e": {"Ge112": 2.46, "O119": -1.17}, "gap_eV": {"r²SCAN+rVV10": 5.94, "HSE06-D3(BJ)": 7.11}, "band_edges_from_the_vacuum_eV": {"r²SCAN+rVV10": {"highest_filled": -7.39, "lowest_empty": -1.45}, "HSE06-D3(BJ)": {"highest_filled": -8.29, "lowest_empty": -1.18}}, "dipole_e_Å": 0.25}, {"state": "the arriving gas", "is": "a molecule of Si₂C₆H₁₈Te", "lengths_Å": {"Te128–Si130": 2.52}, "bonded_neighbours_Å": {"Te128": "Si143 2.52, Si130 2.52", "Si130": "C132 1.87, C131 1.87, C129 1.87, Te128 2.52"}, "bader_charges_e": {"Te128": -0.88, "Si130": 2.47}, "homo_lumo_gap_eV": {"r²SCAN+rVV10": 4.7, "HSE06-D3(BJ)": 4.9}}, {"state": "the adsorbed complex", "is": "a minimum off the path, the lowest that was found with the gas whole, which may lie at another site", "energy_eV": -0.82, "lengths_Å": {"Te128–Si130": 2.55, "Te128–H104": 2.52, "C142–H111": 2.38}, "bonded_neighbours_Å": {"H104": "O100 0.98", "H111": "O108 0.97", "Te128": "Si143 2.53, Si130 2.55", "Si130": "C129 1.86, C132 1.86, C131 1.87, Te128 2.55", "C142": "H146 1.09, H147 1.09, H148 1.10, Si143 1.87"}, "bader_charges_e": {"H104": 0.64, "H111": 0.7, "Te128": -0.85, "Si130": 2.49, "C142": -0.73, "sum over the atoms from the gas": 0.12}, "gap_eV": {"r²SCAN+rVV10": 4.26, "HSE06-D3(BJ)": 4.92}, "dipole_e_Å": 0.54}, {"state": "the path's start", "is": "a minimum", "energy_eV": -0.4, "lengths_Å": {"Ge112–Te128": 4.42, "Si130–O119": 3.74, "Te128–Si130": 2.53, "Ge112–O119": 1.74}}, {"state": "intermediate 1", "is": "a minimum", "energy_eV": -0.32, "lengths_Å": {"Ge112–Te128": 3.04, "Si130–O119": 3.16, "Te128–Si130": 2.55, "Ge112–O119": 1.79}}, {"state": "the saddle", "is": "a saddle", "energy_eV": 0.01, "lengths_Å": {"Ge112–Te128": 2.66, "Si130–O119": 2.04, "Te128–Si130": 2.74, "Ge112–O119": 1.96}, "angles_deg": {"Si130–Te128–Ge112": 82, "O119–Ge112–Te128": 77, "Te128–Si130–O119": 73, "Ge112–O119–Si130": 125}, "bonded_neighbours_Å": {"Ge112": "O105 1.78, O114 1.81, O124 1.85, O119 1.96, Te128 2.66", "O119": "C118 1.44, Ge112 1.96, Si130 2.04", "Te128": "Si143 2.60, Si130 2.74, Ge112 2.66", "Si130": "C131 1.88, C129 1.88, C132 1.91, O119 2.04, Te128 2.74"}, "bader_charges_e": {"Ge112": 2.12, "O119": -1.27, "Te128": -0.58, "Si130": 2.6}, "gap_eV": {"r²SCAN+rVV10": 3.95, "HSE06-D3(BJ)": 4.73}, "dipole_e_Å": 0.61}, {"state": "the path's end", "is": "a minimum", "energy_eV": -1.67, "lengths_Å": {"Ge112–Te128": 2.52, "Si130–O119": 1.65, "Te128–Si130": 6.25, "Ge112–O119": 5.04}, "bonded_neighbours_Å": {"Ge112": "O105 1.76, O114 1.77, O124 1.79, Te128 2.52", "O119": "C118 1.42, Si130 1.65", "Te128": "Ge112 2.52, Si143 2.57", "Si130": "O119 1.65, C132 1.86, C129 1.87, C131 1.87"}, "bader_charges_e": {"Ge112": 1.89, "O119": -1.39, "Te128": -0.5, "Si130": 2.9}, "gap_eV": {"r²SCAN+rVV10": 3.98, "HSE06-D3(BJ)": 4.69}, "dipole_e_Å": 0.37}, {"state": "the surface after the step", "is": "a minimum", "lengths_Å": {"Ge112–Te128": 2.52}, "bonded_neighbours_Å": {"Ge112": "O105 1.76, O114 1.78, O124 1.79, Te128 2.52", "Te128": "Ge112 2.52, Si143 2.57"}, "bader_charges_e": {"Ge112": 1.88, "Te128": -0.51}, "gap_eV": {"r²SCAN+rVV10": 3.92, "HSE06-D3(BJ)": 4.64}, "band_edges_from_the_vacuum_eV": {"r²SCAN+rVV10": {"highest_filled": -5.85, "lowest_empty": -1.94}, "HSE06-D3(BJ)": {"highest_filled": -6.27, "lowest_empty": -1.63}}, "dipole_e_Å": 0.45}, {"state": "the leaving gas", "is": "a molecule of SiC₄H₁₂O", "lengths_Å": {"Si130–O119": 1.65}, "bonded_neighbours_Å": {"O119": "C118 1.41, Si130 1.65", "Si130": "O119 1.65, C131 1.86, C132 1.87, C129 1.87"}, "bader_charges_e": {"O119": -1.39, "Si130": 2.91}, "homo_lumo_gap_eV": {"r²SCAN+rVV10": 6.23, "HSE06-D3(BJ)": 6.69}}]}, "structures": {"about": "Positions in Å of the reacting groups and the atoms that hold them, with the vacuum along +z. The slab is periodic in its plane, so two bonded atoms may be printed a cell apart. The minima and saddles are r²SCAN+rVV10's.", "the path's start": "O105 4.88 11.79 14.31; Ge112 4.19 12.42 15.78; O114 2.46 12.75 15.40; C118 3.60 9.92 16.62; O119 4.20 11.18 17.00; H120 3.80 9.23 17.44; H121 4.04 9.52 15.70; H122 2.52 10.01 16.49; O124 4.85 13.87 16.46; Te128 7.87 12.73 18.21; C129 7.14 9.45 16.85; Si130 7.50 10.25 18.50; C131 6.03 10.12 19.65; C132 8.98 9.42 19.27; H133 6.35 9.99 16.32; H134 8.03 9.44 16.22; H135 6.82 8.41 17.00; H136 5.17 10.66 19.24; H137 6.26 10.53 20.63; H138 5.75 9.07 19.78; H139 9.29 9.91 20.20; H140 9.84 9.40 18.59; H141 8.73 8.37 19.51; C142 11.43 12.18 18.79; Si143 10.27 12.72 17.42; C144 10.45 11.62 15.92; C145 10.61 14.51 17.02; H146 11.31 11.13 19.06; H147 11.27 12.78 19.69; H148 12.47 12.33 18.48; H149 10.25 10.58 16.15; H150 9.74 11.92 15.14; H151 11.46 11.67 15.49; H152 10.49 15.14 17.91; H153 11.64 14.64 16.67; H154 9.94 14.88 16.24", "the saddle": "O105 4.86 11.79 14.31; Ge112 4.12 12.47 15.78; O114 2.35 12.13 15.67; C118 3.50 9.68 16.25; O119 4.28 10.78 16.76; H120 3.90 8.75 16.66; H121 3.58 9.63 15.16; H122 2.46 9.78 16.55; O124 3.66 14.20 15.33; Te128 5.84 13.04 17.72; C129 6.52 9.20 16.71; Si130 5.80 10.32 18.04; C131 4.53 9.70 19.27; C132 7.30 10.48 19.21; H133 6.45 9.68 15.72; H134 7.57 8.98 16.90; H135 5.99 8.25 16.65; H136 3.59 9.36 18.84; H137 4.30 10.51 19.97; H138 4.97 8.89 19.86; H139 7.13 11.15 20.05; H140 8.20 10.82 18.68; H141 7.53 9.48 19.61; C142 9.35 13.52 17.92; Si143 8.12 13.37 16.53; C144 8.48 11.93 15.42; C145 8.02 14.99 15.63; H146 9.44 12.61 18.52; H147 9.10 14.35 18.59; H148 10.33 13.72 17.48; H149 8.58 10.99 15.97; H150 7.71 11.80 14.65; H151 9.43 12.13 14.91; H152 7.75 15.81 16.30; H153 9.01 15.19 15.20; H154 7.30 14.97 14.82", "the path's end": "O105 4.95 11.66 14.25; Ge112 4.14 12.07 15.76; O114 2.86 10.85 15.84; C118 2.63 6.94 15.49; O119 3.46 7.15 16.63; H120 3.08 6.23 14.78; H121 2.50 7.89 14.98; H122 1.65 6.55 15.80; O124 3.21 13.58 15.48; Te128 5.68 12.12 17.75; C129 5.95 5.75 16.04; Si130 4.50 6.00 17.20; C131 3.60 4.38 17.41; C132 5.09 6.68 18.82; H133 6.53 6.68 15.94; H134 6.63 4.98 16.43; H135 5.64 5.45 15.04; H136 3.23 3.99 16.45; H137 2.73 4.50 18.07; H138 4.25 3.61 17.84; H139 4.26 6.81 19.52; H140 5.56 7.66 18.68; H141 5.83 6.03 19.29; C142 9.00 13.01 18.00; Si143 7.82 12.91 16.56; C144 8.37 11.64 15.32; C145 7.59 14.58 15.78; H146 9.14 12.03 18.48; H147 8.66 13.72 18.76; H148 9.97 13.34 17.63; H149 8.50 10.65 15.77; H150 7.66 11.55 14.50; H151 9.33 11.95 14.90; H152 7.30 15.34 16.52; H153 8.55 14.88 15.33; H154 6.84 14.57 14.99"}, "notes_on_the_results": {"doubts": ["The path's start lies 0.42 eV above the adsorbed complex. No path up to it was converged, so a higher saddle may lie there. Or a much easier way may start from that complex."]}, "run_times": ["search for the lowest product with the learned potential PET-MAD and D3(BJ), 2 runs (133 to 154 atoms): 519 to 866 s each on 16 vCPUs (AMD EPYC, Intel Xeon).", "first guesses at the step's saddles with the learned potential PET-MAD and D3(BJ), 2 runs (133 to 154 atoms): 660 to 794 s each on 16 vCPUs (AMD EPYC).", "relaxations with a learned potential, and not DFT, 3 runs (127 to 154 atoms): 42 to 61 s each on one shared H100.", "checks of the proposed structures with the learned potential PET-MAD and D3(BJ), 3 runs (133 to 154 atoms): 53 to 211 s each on 8 vCPUs (Intel Xeon).", "search for the step's paths with the learned potential PET-MAD and D3(BJ) (154 atoms): 5,825 s on 16 vCPUs (AMD EPYC).", "searches for saddles and their ends with a learned potential, and not DFT, 3 runs (154 atoms): 21 to 139 s each on one shared H100.", "single points of a molecule or a capped cluster in HSE06-D3(BJ), ωB97M-V, r²SCAN+rVV10, in a triple-zeta basis, in PySCF, 4 runs (12 to 27 atoms): 52 to 229 s each on 8 vCPUs (AMD EPYC, Intel Xeon).", "single points of a molecule or a capped cluster in HSE06-D3(BJ), ωB97M-V, r²SCAN+rVV10, in a triple-zeta basis, in PySCF, 3 runs (39 atoms): 386 to 540 s each on 16 vCPUs (AMD EPYC, Intel Xeon)."]}